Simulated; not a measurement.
{"material": "amorphous SiO₂/largely crystalline HfO₂ with an oxide layer of 50% V and 50% Y", "family": "dipole layers between amorphous silica and largely crystalline hafnia", "design": {"dopant": "V", "codopant": "Y", "share": 50}, "added_cations_1e14_per_cm2": {"V": 3.63, "Y": 3.63}, "method": "Learned potentials made this structure. NEP89 quenched the two films, and PET-MAD relaxed them, and then, with every mass set to 25 u, melted the middle of the stack at 5000 K, held it at 3200 K for 4.5 ps, cooled it to 1400 K in 9 ps and then to 100 K, and relaxed it. r²SCAN at 500 eV (PAW, Γ point, dipole correction) then relaxed it for up to 12 steps, towards 0.12 eV/Å. Atoms tagged 0 stayed where the potentials put them, and those tagged 2 moved as one body. The undoped stacks' and crystalline oxides' values were calculated beforehand in the DFT code, with the same PAW files. A threshold shift is the vacuum step of a blank, which is the same stack with a layer of HfO₂, less this stack's.", "check_against_measurements": "This method missed its check: for six elements, differences between mean shifts were 0.32 V off, where 0.25 was allowed and predicting no change gives 0.44. That supports a large change's direction, and not its size. The other quantities are unchecked. No measured shift was compared for V. Measured with Y alone, in other stacks: −0.14 V for 0.1 nm of its oxide, and −0.22 V for 0.7 nm (Zheng et al., IEEE Transactions on Electron Devices, 2022).", "limits": "There is no silicon channel, gate metal or fixed charge, and the layer was put at the interface by hand. The potentials have no explicit long-range electrostatics. PET-MAD's energies favour large dipoles more than r²SCAN's do, so it probably exaggerates differences between layers. The slab's free faces can set its gap. The melt's height is fixed by an assumed volume for each oxide, which the added thickness mostly repeats.", "note": "This is one small glass. Its step scatters from glass to glass by 0.6 to 1.2 V, depending on the layer, so only the mean of many is a prediction. A state's shares are as the DFT code divides it among the atoms, and another division would give other shares.", "zero_of_the_shifts": "The blank only adds HfO₂ to HfO₂, which should shift nothing, yet its vacuum step lies 0.26 ± 0.05 V from that of the stack with no layer, for an unknown cause. So the zero of these shifts is unsure by about that much, and those from the blank were mostly more negative than the measured ones. This layer's mean shift is negative from the blank and positive from the stack with no layer, so the calculation doesn't show which way it moves a threshold.", "threshold_shift_of_all_cells_V": {"mean": -0.261, "standard_error": 0.068, "cells": 127, "mean_from_the_stack_with_no_layer": 0.007}, "r2SCAN": {"vacuum_step_hafnia_less_silica_eV": -1.585, "slab_gap_eV": 2.1, "highest_filled_state_shares": {"O": 0.95, "Si": 0.02, "Hf": 0.0, "V": 0.0, "Y": 0.02}, "lowest_empty_state_shares": {"O": 0.27, "Si": 0.01, "Hf": 0.02, "V": 0.69, "Y": 0.01}, "threshold_shift_V": -0.256, "largest_force_left_eV_per_angstrom": 0.092, "dopants": {"V": {"effective_coordination_number": 3.88, "oxygen_bond_angstrom": 1.714, "share_of_its_oxygens_on_Si": 0.31, "share_of_its_oxygens_on_Hf": 0.5}, "Y": {"effective_coordination_number": 5.37, "oxygen_bond_angstrom": 2.282, "share_of_its_oxygens_on_Si": 0.35, "share_of_its_oxygens_on_Hf": 0.47}}, "Si_O_Si_bridges": 43, "oxygens_on_one_Si": 10, "O_O_bonds": 0}, "structure_from_the_learned_potentials": {"cell_angstrom": [10.5, 10.5, 30.0], "elements": "O Si O Si O O Si Si O Si O Si O O O O Si O O O O Si Si O O O Si O O O O O Si O O O O Si O O O O Si O O Si Si Si O O O Si O O Si O O O O O O Si Si O O O O O Si Si Si Si O Hf O O Hf O O O Hf Hf O O O Hf O Hf O Hf O O Hf O O O O Hf O O O O O Hf Hf O O Hf Hf O O Hf Hf O Hf O O Hf O O O O O O O O Hf O Hf O Hf O O O O O O Hf O O O Hf Hf Hf O V O O O O Y O O Y V O V Y O O O O O O O Y V O", "tags": "001110000111110001010111100110010101011101101011111100110110000000000011112222222112121111212222121111112121222222222121111222211122121211112111111111111111111111111111", "positions_angstrom": [[10.264, 2.8, 5.563], [2.263, 7.018, 7.107], [2.916, 9.441, 18.163], [7.671, 0.673, 14.84], [2.102, 5.876, 11.098], [3.798, 2.827, 8.352], [10.419, 5.594, 7.603], [8.931, 3.667, 6.072], [3.517, 6.931, 6.104], [7.862, 6.484, 12.214], [4.95, 1.387, 10.205], [3.964, 2.634, 9.964], [7.092, 3.455, 10.363], [6.113, 9.665, 11.013], [2.628, 7.058, 8.688], [5.298, 7.05, 7.928], [6.586, 6.3, 8.52], [6.534, 1.86, 15.113], [7.691, 7.498, 8.585], [7.16, 7.889, 12.521], [1.378, 5.684, 6.924], [1.907, 1.102, 11.531], [6.457, 9.318, 12.555], [9.47, 2.504, 10.125], [0.634, 0.272, 10.97], [4.754, 1.205, 6.411], [3.985, 2.627, 6.748], [7.531, 0.963, 10.027], [3.175, 0.135, 11.888], [5.816, 10.239, 8.381], [1.142, 0.468, 6.193], [6.183, 4.453, 16.063], [9.658, 3.0, 8.633], [4.516, 0.178, 16.184], [2.437, 2.69, 6.199], [8.786, 6.273, 13.534], [10.167, 6.987, 8.379], [6.085, 4.566, 10.913], [4.596, 3.902, 10.806], [7.331, 10.351, 13.469], [7.506, 3.908, 5.285], [3.49, 8.069, 11.299], [6.084, 0.299, 9.868], [3.308, 9.922, 7.503], [1.38, 1.674, 12.935], [5.055, 7.336, 6.341], [0.385, 9.531, 9.985], [9.038, 7.504, 9.476], [6.101, 5.852, 9.959], [8.283, 2.215, 12.423], [9.341, 9.056, 9.853], [1.559, 5.652, 12.652], [1.452, 8.335, 6.599], [1.031, 9.946, 8.6], [2.395, 7.264, 10.328], [2.501, 2.256, 10.564], [5.306, 8.948, 6.117], [1.099, 8.202, 10.521], [1.121, 7.185, 13.208], [5.923, 6.235, 5.475], [10.247, 4.506, 8.785], [1.723, 9.815, 7.178], [6.281, 4.722, 6.047], [6.855, 5.044, 7.536], [4.933, 3.802, 6.118], [8.547, 2.899, 7.454], [9.44, 5.187, 6.381], [0.447, 2.175, 8.048], [0.943, 2.064, 6.478], [4.836, 10.209, 7.076], [3.535, 9.172, 12.504], [8.055, 2.247, 10.863], [3.234, 5.322, 17.972], [1.888, 2.077, 20.882], [0.636, 6.346, 24.651], [0.631, 8.788, 24.713], [9.385, 2.4, 24.29], [2.381, 6.395, 22.692], [4.131, 6.345, 24.65], [2.382, 1.148, 22.709], [2.382, 7.641, 24.282], [1.288, 5.299, 19.057], [7.292, 10.088, 16.062], [9.382, 9.12, 22.9], [4.59, 7.358, 19.518], [5.884, 2.4, 24.29], [4.328, 10.315, 21.119], [5.867, 0.804, 20.593], [4.799, 2.689, 17.461], [9.198, 6.906, 20.625], [5.879, 6.399, 22.692], [2.145, 1.336, 16.876], [0.635, 4.982, 23.174], [2.382, 3.866, 22.893], [7.633, 8.788, 24.715], [0.633, 3.544, 24.709], [7.594, 10.258, 21.066], [9.382, 7.644, 24.283], [2.392, 3.776, 19.897], [0.172, 5.181, 20.816], [9.12, 1.303, 15.127], [5.708, 0.056, 18.514], [7.717, 5.091, 21.097], [4.38, 4.087, 19.205], [4.133, 10.234, 23.191], [10.465, 2.509, 20.498], [9.385, 6.396, 22.696], [7.768, 4.978, 17.414], [7.634, 10.236, 23.193], [5.884, 3.87, 22.895], [7.634, 1.102, 24.668], [2.383, 2.398, 24.291], [0.633, 10.234, 23.191], [9.386, 3.866, 22.891], [7.636, 4.982, 23.172], [0.636, 1.101, 24.667], [4.131, 8.786, 24.711], [8.944, 3.832, 20.086], [4.134, 1.1, 24.666], [0.747, 4.174, 17.606], [8.986, 4.268, 15.552], [2.157, 0.916, 19.403], [4.478, 2.155, 19.847], [5.884, 9.124, 22.903], [7.636, 3.545, 24.705], [5.883, 1.152, 22.709], [5.882, 7.642, 24.282], [6.209, 5.098, 18.804], [9.266, 0.705, 20.499], [7.444, 7.668, 20.436], [4.132, 4.982, 23.174], [2.382, 9.12, 22.9], [7.8, 2.179, 20.382], [9.384, 1.147, 22.71], [8.616, 3.307, 18.111], [7.631, 6.347, 24.646], [8.357, 6.617, 16.331], [5.951, 6.417, 20.526], [9.095, 5.701, 18.921], [10.139, 8.514, 20.125], [4.132, 3.543, 24.707], [3.651, 0.899, 18.079], [1.074, 9.554, 19.25], [3.47, 7.504, 17.91], [5.349, 8.223, 17.002], [5.418, 2.979, 15.844], [0.467, 6.164, 15.473], [2.608, 9.218, 13.874], [6.77, 5.245, 12.244], [4.989, 9.203, 13.227], [10.061, 2.864, 13.497], [0.642, 8.889, 15.516], [0.692, 0.079, 21.106], [10.405, 2.21, 16.963], [9.327, 5.884, 15.136], [2.677, 5.178, 13.703], [1.644, 7.888, 14.761], [2.235, 4.7, 15.714], [4.514, 4.938, 20.98], [1.606, 7.324, 18.804], [8.755, 6.618, 10.836], [0.299, 4.663, 12.69], [10.106, 0.323, 18.63], [1.036, 2.86, 15.199], [3.957, 3.016, 14.982], [2.538, 1.19, 14.76], [5.801, 9.814, 16.912], [2.796, 7.166, 15.918]]}, "structure_after_r2SCAN": {"cell_angstrom": [10.5, 10.5, 30.0], "elements": "O Si O Si O O Si Si O Si O Si O O O O Si O O O O Si Si O O O Si O O O O O Si O O O O Si O O O O Si O O Si Si Si O O O Si O O Si O O O O O O Si Si O O O O O Si Si Si Si O Hf O O Hf O O O Hf Hf O O O Hf O Hf O Hf O O Hf O O O O Hf O O O O O Hf Hf O O Hf Hf O O Hf Hf O Hf O O Hf O O O O O O O O Hf O Hf O Hf O O O O O O Hf O O O Hf Hf Hf O V O O O O Y O O Y V O V Y O O O O O O O Y V O", "tags": "001110000111110001010111100110010101011101101011111100110110000000000011112222222112121111212222121111112121222222222121111222211122121211112111111111111111111111111111", "positions_angstrom": [[10.264, 2.8, 5.563], [2.263, 7.018, 7.107], [2.825, 8.801, 17.897], [7.616, 0.256, 14.705], [1.895, 5.708, 10.954], [3.798, 2.827, 8.352], [10.419, 5.594, 7.603], [8.931, 3.667, 6.072], [3.517, 6.931, 6.104], [7.844, 6.316, 12.124], [4.962, 1.342, 10.238], [3.965, 2.571, 9.948], [7.03, 3.34, 10.211], [6.007, 9.524, 10.914], [2.628, 7.058, 8.688], [5.298, 7.05, 7.928], [6.586, 6.3, 8.52], [6.432, 1.392, 14.942], [7.691, 7.498, 8.585], [6.983, 7.638, 12.329], [1.378, 5.684, 6.924], [1.913, 0.956, 11.465], [6.379, 9.098, 12.417], [9.434, 2.479, 10.113], [0.563, 0.242, 10.936], [4.754, 1.205, 6.411], [3.985, 2.627, 6.748], [7.54, 0.832, 10.035], [3.087, -0.138, 11.794], [5.816, 10.239, 8.381], [1.142, 0.468, 6.193], [5.997, 3.982, 15.853], [9.658, 3.0, 8.633], [4.393, -0.411, 15.95], [2.437, 2.69, 6.199], [8.735, 6.228, 13.478], [10.167, 6.987, 8.379], [6.077, 4.462, 10.836], [4.566, 3.852, 10.783], [7.373, 10.057, 13.264], [7.506, 3.908, 5.285], [3.499, 7.757, 11.304], [6.069, 0.238, 9.871], [3.308, 9.922, 7.503], [1.423, 1.518, 12.876], [5.055, 7.336, 6.341], [0.38, 9.48, 9.968], [9.033, 7.458, 9.473], [6.115, 5.8, 9.95], [8.138, 2.122, 12.369], [9.346, 8.991, 9.881], [1.37, 5.362, 12.492], [1.452, 8.335, 6.599], [1.031, 9.946, 8.6], [2.332, 7.127, 10.307], [2.521, 2.118, 10.53], [5.306, 8.948, 6.117], [1.146, 8.195, 10.546], [0.973, 6.889, 13.102], [5.923, 6.235, 5.475], [10.247, 4.506, 8.785], [1.723, 9.815, 7.178], [6.281, 4.722, 6.047], [6.855, 5.044, 7.536], [4.933, 3.802, 6.118], [8.547, 2.899, 7.454], [9.44, 5.187, 6.381], [0.447, 2.175, 8.048], [0.943, 2.064, 6.478], [4.836, 10.209, 7.076], [3.485, 8.916, 12.441], [8.003, 2.174, 10.801], [3.17, 4.695, 17.743], [1.738, 1.361, 20.653], [0.51, 5.573, 24.392], [0.505, 8.014, 24.453], [9.26, 1.626, 24.031], [2.256, 5.622, 22.433], [4.005, 5.572, 24.39], [2.257, 0.374, 22.449], [2.256, 6.868, 24.022], [1.297, 4.66, 18.908], [7.212, 9.586, 15.821], [9.256, 8.347, 22.64], [4.56, 6.726, 19.291], [5.759, 1.626, 24.031], [4.213, 9.572, 20.853], [5.753, 0.062, 20.341], [4.705, 2.074, 17.216], [9.069, 6.23, 20.4], [5.754, 5.626, 22.432], [2.064, 0.817, 16.72], [0.509, 4.209, 22.915], [2.257, 3.092, 22.634], [7.508, 8.015, 24.455], [0.507, 2.771, 24.45], [7.478, 9.544, 20.81], [9.257, 6.87, 24.024], [2.31, 3.024, 19.631], [0.05, 4.477, 20.545], [9.052, 0.894, 15.01], [5.61, -0.61, 18.249], [7.588, 4.321, 20.85], [4.289, 3.379, 18.955], [4.007, 9.461, 22.931], [10.345, 1.798, 20.199], [9.26, 5.622, 22.436], [7.65, 4.414, 17.166], [7.508, 9.462, 22.934], [5.759, 3.097, 22.636], [7.508, 0.329, 24.408], [2.258, 1.624, 24.031], [0.507, 9.461, 22.932], [9.261, 3.092, 22.632], [7.51, 4.209, 22.913], [0.51, 0.327, 24.408], [4.005, 8.013, 24.452], [8.823, 3.141, 19.776], [4.008, 0.327, 24.407], [0.565, 3.669, 17.48], [8.839, 3.93, 15.248], [2.071, 0.199, 19.206], [4.414, 1.445, 19.589], [5.758, 8.351, 22.644], [7.511, 2.771, 24.446], [5.758, 0.378, 22.449], [5.756, 6.869, 24.022], [6.081, 4.411, 18.571], [9.144, -0.016, 20.226], [7.314, 6.969, 20.422], [4.007, 4.208, 22.914], [2.256, 8.347, 22.64], [7.711, 1.465, 20.06], [9.258, 0.373, 22.45], [8.474, 2.7, 17.786], [7.505, 5.574, 24.386], [8.245, 6.17, 16.258], [5.852, 5.687, 20.294], [8.828, 5.079, 18.719], [9.965, 7.833, 19.793], [4.006, 2.77, 24.447], [3.557, 0.24, 17.877], [0.962, 8.858, 18.98], [3.436, 6.894, 17.706], [5.268, 7.618, 16.707], [5.282, 2.491, 15.628], [0.373, 5.772, 15.362], [2.534, 8.871, 13.782], [6.828, 5.027, 12.174], [4.938, 9.048, 13.157], [9.978, 2.557, 13.401], [0.61, 8.489, 15.471], [0.559, -0.66, 20.851], [10.335, 1.621, 16.831], [9.221, 5.574, 15.003], [2.486, 4.809, 13.504], [1.564, 7.483, 14.656], [2.117, 4.235, 15.508], [4.379, 4.238, 20.732], [1.58, 6.693, 18.631], [8.781, 6.504, 10.787], [0.08, 4.408, 12.551], [10.021, -0.34, 18.366], [0.912, 2.425, 15.126], [3.814, 2.548, 14.779], [2.445, 0.708, 14.624], [5.7, 9.217, 16.624], [2.73, 6.674, 15.715]]}, "run_times": ["melt and quench of 2 cells with the learned potential PET-MAD, 64 runs (168 atoms): 2,280 to 5,525 s each on 4 vCPUs (AMD EPYC, Intel Xeon).", "r²SCAN relaxation, 128 runs (168 atoms): 89 to 735 s each on 16 vCPUs (AMD EPYC, Intel Xeon).", "HSE06 single point, 4 runs (168 atoms): 454 to 712 s each on 16 vCPUs (AMD EPYC)."]}